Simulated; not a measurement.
{"formula": "C22H14", "space_group": "P2_1", "property": "point defect", "of": {"defect": "Al on C's site", "site": ["C", "2a", 0.4451, 0.6184, 0.8509]}, "method": {"name": "HSE06 supercell at one k-point, with the atoms held where r²SCAN+rVV10 left them after a search in PBEsol, and corrected for its size", "program": "VASP 6.6.1, with our DFT code for the band gap and the permittivities, and pydefect 0.10.1 for the correction"}, "notes": ["Only the nearest neighbours are listed, so longer bonds may be left out.", "The remaining notes are on the crystal's structure and ground state.", "In a crystal of molecules, the gap in r²SCAN+rVV10 was typically 35 to 45% narrower than by G₀W₀ in our tests."], "caution": "Some of these results are doubtful; see the notes after them.", "structure": {"cell": {"a": 8.33, "b": 5.948, "c": 13.329, "beta": 89.36}, "sites": [["C", "2a", -0.0002, 0.0104, 0.1569], ["C", "2a", 0.0381, 1.0091, 0.2573], ["C", "2a", 0.0534, 0.8377, 0.0931], ["C", "2a", 0.1269, 1, 0.4712], ["C", "2a", 0.1291, 0.8336, 0.2991], ["C", "2a", 0.1419, 0.6631, 0.1317], ["C", "2a", 0.1702, 0.9957, 0.5698], ["C", "2a", 0.1718, 0.8265, 0.4039], ["C", "2a", 0.1796, 0.656, 0.2345], ["C", "2a", 0.2604, 0.6423, 0.4414], ["C", "2a", 0.2614, 0.817, 0.6099], ["C", "2a", 0.2682, 0.4741, 0.275], ["C", "2a", 0.2682, 0.9846, 0.783], ["C", "2a", 0.3064, 0.467, 0.374], ["C", "2a", 0.3051, 0.6372, 0.5454], ["C", "2a", 0.3082, 0.8129, 0.7141], ["C", "2a", 0.3156, 0.9729, 0.8818], ["C", "2a", 0.3959, 0.4555, 0.585], ["C", "2a", 0.3982, 0.6267, 0.7498], ["C", "2a", 0.4047, 0.7885, 0.9163], ["C", "2a", 0.4408, 0.4507, 0.6827], ["C", "2a", 0.4451, 0.6184, 0.8509], ["H", "2a", -0.0033, 0.1464, 0.3039], ["H", "2a", 0.025, 0.8423, 0.014], ["H", "2a", 0.0728, 0.6465, 0.8721], ["H", "2a", 0.0577, 0.1419, 0.4449], ["H", "2a", 0.1334, 0.1338, 0.6176], ["H", "2a", 0.1845, 0.5275, 0.0838], ["H", "2a", 0.199, 0.129, 0.7595], ["H", "2a", 0.2818, 0.1067, 0.9332], ["H", "2a", 0.3059, 0.3397, 0.2252], ["H", "2a", 0.3739, 0.3242, 0.4008], ["H", "2a", 0.4307, 0.3171, 0.5371], ["H", "2a", 0.4403, 0.7789, 0.9942], ["H", "2a", 0.4847, 0.975, 0.1249], ["H", "2a", 0.4904, 0.8101, 0.2889]], "relaxed_in": "r²SCAN+rVV10", "starting_structure": "a measured one from the Crystallography Open Database"}, "values": {"host_band_gap_eV": 2.96, "stable_charges": [1, 0, -1], "transition_levels": [{"charges": "+1/0", "above_valence_band_eV": 0.02, "below_conduction_band_eV": 2.94}, {"charges": "0/-1", "above_valence_band_eV": 2.01, "below_conduction_band_eV": 0.95}]}, "ground_state": {"method": "r²SCAN+rVV10", "program": "our DFT code", "energy_above_hull_meV_per_atom": 135, "magnetic_order": "none"}, "notes_on_the_results": {"notes": ["Charges from +1 to −1 were calculated, in a supercell of 144 atoms whose images lie 10.2 Å apart. There, at one mean-value k-point, away from Γ, VASP relaxed 13 defect structures with PBEsol, and then, with r²SCAN+rVV10, the best at each charge that the defect held. A relaxation stops, often at its first step in the second functional, once it is predicted to gain under 4 meV more in the first or 8 meV in the second, and that gain is counted. One that runs out of steps may have up to 50 meV left. The size correction (after Kumagai and Oba) uses a static permittivity of 2.8 to 4.9 by axis. Of three sites it is on the one that is lowest at a charge of −1, by 0.18 and 0.53 eV in PBEsol. Its other charges were started only there, and on another site its levels may differ. Of the 22 sites that C has, only three were calculated.", "VASP then ran HSE06 on three of the defect's structures and on the perfect cell, with the atoms held. Those are the states that were stable in r²SCAN or might become so, and the hybrid hasn't tested any other charge. The valence-band top is the perfect cell's highest level, moved by r²SCAN's step from its k-point to the true top, and the gap of 3.0 eV is HSE06's by our DFT code.", "As the Fermi level rises through the gap, the defect's charge goes from +1 to 0, then −1. (+1/0) lies 0.02 eV above the valence-band top and 2.94 eV below the conduction-band bottom. (0/−1) lies 2.01 eV above the valence-band top and 0.95 eV below the conduction-band bottom.", "Counting from the valence-band top, the study from r²SCAN+rVV10's energies, in the same gap, has (+1/0) at 0.03 eV; (0/−1) at 1.96 eV.", "At a charge of −1, it has 1 H at 1.58 Å and 2 C at 1.88 to 1.91 Å, where C had 1 H at 1.09 Å and 2 C at 1.38 to 1.41 Å, and lies 0.5 Å off the site, and one H atom has moved 1.3 Å away from the defect's site. At a charge of 0, with one unpaired electron and 39% of the atoms' spin on two C, it has 1 H at 1.57 Å and 1 C at 1.91 Å, where C had 1 H at 1.09 Å and 1 C at 1.38 Å, and lies 0.5 Å off the site, and 2 H atoms have moved 1.1 to 1.4 Å away from the defect's site. At a charge of +1, it has 1 H at 1.57 Å, where C had 1 H at 1.09 Å, and lies 0.7 Å off the site, and 2 H atoms have moved 1.1 to 1.5 Å off their sites.", "The level (+1/0) lies so near the valence-band top that the charge +1 may not be stable. HSE06 often makes so wide a gap too narrow, by a few tenths of an eV or, in the widest, by over 2 eV, so levels may lie further from one edge or both than is given, and one just inside the true gap may be missed."], "on_the_method": {"known_error": "Only two deep acceptors' levels were checked, which were 0.06 and 0.13 eV deeper than measured."}}, "run_times": {"this_property": ["Our DFT code, r²SCAN single point, 2 runs (72 atoms): 16 s (18 k-points) and 21 s (60 k-points) on 16 vCPUs.", "Our DFT code, r²SCAN single point with band energies, 4 runs (72 atoms): from 16 s (32 k-points, bands at 4 k-points) to 39 s (18 k-points, bands at 23 k-points) on 16 vCPUs, summing to 1.8 min.", "Our DFT code, HSE06 single point with band energies (72 atoms, 18 k-points, bands at 1 k-point): 5.2 min on 32 vCPUs (Intel Xeon).", "Our DFT code, r²SCAN DFPT Γ-point phonons, permittivity and Born charges with their ground state (72 atoms, 24 k-points, further k-points of its own for the field's response): 4.0 min on 16 vCPUs (AMD EPYC).", "pydefect, finite-size charge corrections, 14 runs: 2 to 3 s each on 4 vCPUs (AMD EPYC), summing to 37 s.", "Its runs, timed or not, include those on the perfect crystal, and the semilocal search for the defect's structures."]}}